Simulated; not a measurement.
{"formula": "Sc2RhGa", "space_group": "P4/mmm", "property": "Bader charges", "method": {"name": "r²SCAN, with Bader's analysis of the density", "program": "our DFT code", "known_error": "In our tests on over 100 crystals, our DFT code's and VASP's mean charges of an element differed by 0.01 e in the median, and by about 0.3 e at most, in perchlorates, where our DFT code's match a calculation with all the electrons."}, "notes": ["A Bader charge is not an oxidation state: in a salt it's usually smaller, and in an alloy it also counts how the atoms share the space.", "Our own script averages the atoms' charges, and gives any maximum of the density on a bond between two like atoms of a non-metal or metalloid to those atoms.", "Electrons between the atoms, as in an electride, count as an atom's unless the density has a maximum there."], "values": {"mean_charges_e": {"Sc": 1.51, "Rh": -1.77, "Ga": -1.26}, "mean_basin_volumes_Å3": {"Sc": 11.0, "Rh": 24.7, "Ga": 23.9}}, "structure": {"cell": {"a": 3.277, "c": 6.579}, "sites": [["Sc", "2g", 0, 0, 0.238], ["Rh", "1c", 0.5, 0.5, 0], ["Ga", "1d", 0.5, 0.5, 0.5]], "relaxed_in": "r²SCAN", "starting_structure": "a calculated one, made by putting other elements into a structure from the Materials Project or the Crystallography Open Database and relaxing it with the learned potential PET-OMat"}, "ground_state": {"method": "r²SCAN", "program": "our DFT code", "energy_above_hull_meV_per_atom": 24, "magnetic_order": "none"}, "run_times": {"this_property": ["Our DFT code, r²SCAN single point with Bader charges (4 atoms, 2,744 k-points): 15 s on 4 vCPUs (AMD EPYC)."]}}